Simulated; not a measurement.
{"material": "ScSe on Ge(001)", "family": "metallic compounds on silicon and germanium", "design": {"semiconductor": "Ge", "face": "(001)", "contact": "ScSe"}, "name": "ScSe on Ge(001)", "semiconductor": "Ge", "semiconductor_face": "(001)", "contact": "ScSe", "contact_structure": "relaxed from COD 1537916", "contact_space_group": "Fm-3m", "spin": "none, so any magnetic order is left out", "terminating_element": null, "segregated_element": null, "method": "Periodic cells of alternating semiconductor and contact, each with two interfaces and its own orientation of the contact, which takes the strain. The learned potential PET-MAD chose each cell's endings and arrangement. Our DFT code then relaxed all but the semiconductor's middle in r²SCAN (PAW, 480 eV). A barrier joins r²SCAN's Fermi level to the bulk's HSE06 band edges through the electrostatic potential in that middle, with spin–orbit coupling in the valence edge. It and the interface energy are means of the cell's two interfaces. The interface energy is against the bulk semiconductor and the strained contact, whose strain energy is the learned potential's, at the chemical potentials given, which are in the middle of any range that is left free, and against the pure element for any added atoms. That with no reservoir has each cell at the potentials that favour it least, of those that the two crystals allow. A relaxation has settled once its forces are under 0.12 eV/Å and the next step promises under 0.03 eV, or once they are under 0.35 eV/Å and two steps have gained under 0.03 eV.", "check_against_measurements": {"summary": "This method failed its comparison with measurements on such contacts. Against published barriers of 12 compound contacts on Si and Ge, half of them sputtered nitrides and most with one reading, it was 0.30 eV off (root mean square). The difference between two contacts was 0.36 eV off, which is worse than the 0.26 eV of predicting none, and had the right sign in only 7 of 18 pairs that differ by 0.2 eV or more. Three of the nitrides, including the worst miss, had an amorphous layer at the interface, which the calculation lacks, but it fails without them too. SiGe and interface energies are unchecked. So these values are this method's, and aren't known to be a real contact's.", "properties": {}}, "known_limit": "In the comparison with measurements, six of the seven contacts on Ge whose electron barriers were calculated under 0.35 eV measure 0.49 to 0.60 eV. So a low calculated electron barrier on Ge, or a high one for holes, is probably not a real contact's.", "notes": ["every interface is clean and at 0 K; the search lets the outer 3 to 4 Å of each crystal mix, which for a reactive metal can take up most or all of the contact, as that may be only 11 Å thick", "the search is short and can miss the lowest arrangement, and the barriers have no image lowering or band bending", "the k-mesh is shifted to leave out the zone's centre, so states at a band's very edge aren't sampled; a negative barrier means that the Fermi level lies in the band, and its size is rough", "VASP supplied the band edges' small steps from the k-mesh to the true extrema, and the spin–orbit shift"], "caution": "Some of these results are doubtful; see the notes after them.", "electron_barrier_eV": 0.73, "hole_barrier_eV": -0.08, "hse06_band_gap_eV": 0.65, "interface_energy_J_per_m2": 0.46, "interface_energy_with_no_reservoir_J_per_m2": 0.73, "values_are": "means over the cells", "cells_without_a_result": 0, "barrier_standard_error_eV": 0.08, "barrier_standard_error_is": "from the 0.14 eV by which such a contact's cells usually scatter", "chemical_potentials_against_the_elements_eV": {"Ge": 0.0, "Sc": -1.82, "Se": -1.82}, "cells": [{"contact_face": "(100)", "contact_strains_percent": [4.0, 4.0], "area_angstrom2": 64.4, "formula": "Ge76Sc24Se24", "electron_barrier_eV": 0.85, "hole_barrier_eV": -0.2, "interface_energy_J_per_m2": 0.31, "k_mesh": [4, 4, 1], "largest_force_eV_per_angstrom": 0.036, "relaxation_settled": true, "thickest_mixed_layer_angstrom": 0.0, "contact_atoms": 48, "contact_atoms_over_3.6_angstrom_from_the_semiconductors": 40, "structure_from_the_learned_potential": {"lattice_angstrom": [[8.027, 0.0, 0.0], [0.0, 8.027, 0.0], [-4.008, 0.006, 44.457]], "species": ["Se", "Se", "Se", "Se", "Sc", "Sc", "Sc", "Sc", "Se", "Se", "Sc", "Sc", "Sc", "Sc", "Se", "Se", "Ge", "Ge", "Ge", "Ge", "Ge", "Ge", "Ge", "Ge", "Ge", "Ge", "Ge", "Ge", "Ge", "Ge", "Ge", "Ge", "Ge", "Ge", "Ge", "Ge", "Ge", "Ge", "Ge", "Ge", "Ge", "Ge", "Ge", "Ge", "Ge", "Ge", "Ge", "Ge", "Ge", "Ge", "Ge", "Ge", "Ge", "Ge", "Ge", "Ge", "Ge", "Ge", "Ge", "Ge", "Ge", "Ge", "Ge", "Ge", "Ge", "Ge", "Ge", "Ge", "Ge", "Ge", "Ge", "Ge", "Ge", "Ge", "Ge", "Ge", "Ge", "Ge", "Ge", "Ge", "Ge", "Ge", "Ge", "Ge", "Ge", "Ge", "Ge", "Ge", "Ge", "Ge", "Ge", "Ge", "Se", "Se", "Sc", "Sc", "Sc", "Sc", "Se", "Se", "Sc", "Sc", "Sc", "Sc", "Se", "Se", "Se", "Se", "Sc", "Sc", "Sc", "Sc", "Se", "Se", "Se", "Se", "Sc", "Sc", "Sc", "Sc", "Se", "Se", "Se", "Se"], "cartesian_positions_angstrom": [[4.028, 4.023, -18.173], [8.029, 4.023, -18.172], [4.028, 8.036, -18.163], [8.029, 8.037, -18.162], [2.019, 6.032, -18.218], [2.018, 2.016, -18.218], [6.034, 2.018, -18.148], [6.034, 6.031, -18.148], [2.018, 6.032, -15.547], [2.018, 2.019, -15.547], [3.999, 4.026, -15.422], [3.999, 8.039, -15.417], [0.038, 8.04, -15.416], [0.038, 4.026, -15.42], [6.03, 6.031, -15.4], [6.03, 2.019, -15.4], [3.327, 4.023, -12.758], [3.326, 8.036, -12.755], [0.712, 4.021, -12.759], [0.713, 8.035, -12.756], [3.871, 6.03, -11.399], [3.871, 2.019, -11.399], [0.161, 2.016, -11.402], [0.161, 6.028, -11.402], [6.028, 2.014, -10.138], [6.029, 6.027, -10.139], [2.015, 6.028, -9.802], [2.015, 2.015, -9.802], [6.028, 4.02, -8.648], [6.028, 8.033, -8.648], [2.013, 4.021, -8.431], [2.013, 8.034, -8.432], [4.064, 4.018, -7.112], [7.988, 0.005, -7.111], [4.063, 0.005, -7.113], [7.988, 4.018, -7.111], [4.035, 6.024, -5.683], [4.035, 2.011, -5.683], [-0.019, 6.024, -5.682], [-0.019, 2.011, -5.682], [6.02, 2.007, -4.257], [6.02, 6.02, -4.257], [2.007, 2.007, -4.257], [2.007, 6.02, -4.257], [6.02, 4.013, -2.838], [6.02, 8.027, -2.838], [2.007, 4.013, -2.838], [2.007, 8.027, -2.838], [0.0, 0.0, -1.419], [0.0, 4.013, -1.419], [4.013, 0.0, -1.419], [4.013, 4.013, -1.419], [0.0, 2.007, 0.0], [0.0, 6.02, 0.0], [4.013, 2.007, 0.0], [4.013, 6.02, 0.0], [2.007, 6.02, 1.419], [2.007, 2.007, 1.419], [6.02, 6.02, 1.419], [6.02, 2.007, 1.419], [2.007, 8.027, 2.838], [2.007, 4.013, 2.838], [6.02, 8.027, 2.838], [6.02, 4.013, 2.838], [4.013, 4.013, 4.257], [4.013, 0.0, 4.257], [8.027, 4.013, 4.257], [8.027, 0.0, 4.257], [4.01, 5.999, 5.683], [4.01, 2.027, 5.683], [8.023, 5.999, 5.684], [8.023, 2.027, 5.684], [2.002, 5.971, 7.112], [6.014, 2.049, 7.111], [2.002, 2.049, 7.111], [6.014, 5.971, 7.112], [6.012, 8.023, 8.429], [1.998, 8.023, 8.428], [6.014, 4.009, 8.65], [1.999, 4.009, 8.65], [8.018, 8.02, 9.8], [4.004, 8.02, 9.798], [4.005, 4.009, 10.14], [8.019, 4.008, 10.142], [4.003, 1.847, 11.398], [8.018, 1.847, 11.399], [8.02, 6.167, 11.402], [4.005, 6.168, 11.401], [6.009, 1.298, 12.756], [1.996, 1.298, 12.758], [1.997, 6.715, 12.761], [6.01, 6.716, 12.758], [-0.001, 4.004, 15.402], [4.011, 4.004, 15.402], [6.019, 1.973, 15.422], [2.006, 1.973, 15.427], [6.02, 6.036, 15.423], [2.006, 6.037, 15.428], [4.011, 8.017, 15.547], [-0.001, 8.017, 15.547], [0.006, 4.009, 18.148], [4.02, 4.009, 18.149], [0.006, 8.022, 18.218], [4.02, 8.022, 18.218], [6.022, 2.009, 18.167], [2.009, 2.008, 18.178], [6.022, 6.009, 18.168], [2.009, 6.009, 18.178], [6.032, 6.021, 20.873], [6.032, 2.009, 20.873], [2.019, 6.02, 20.894], [2.019, 2.009, 20.894], [4.019, 8.028, 20.9], [4.02, 4.015, 20.862], [0.01, 8.028, 20.9], [0.009, 4.015, 20.862], [4.028, 4.021, 23.564], [4.029, 8.035, 23.585], [0.019, 4.022, 23.563], [0.018, 8.035, 23.584], [2.019, 6.027, 23.6], [2.019, 2.016, 23.6], [6.032, 6.026, 23.562], [6.032, 2.017, 23.562]]}, "structure_relaxed_in_r2scan": {"lattice_angstrom": [[8.027, 0.0, 0.0], [0.0, 8.027, 0.0], [-4.011, -0.004, 44.435]], "species": ["Se", "Se", "Se", "Se", "Sc", "Sc", "Sc", "Sc", "Se", "Se", "Sc", "Sc", "Sc", "Sc", "Se", "Se", "Ge", "Ge", "Ge", "Ge", "Ge", "Ge", "Ge", "Ge", "Ge", "Ge", "Ge", "Ge", "Ge", "Ge", "Ge", "Ge", "Ge", "Ge", "Ge", "Ge", "Ge", "Ge", "Ge", "Ge", "Ge", "Ge", "Ge", "Ge", "Ge", "Ge", "Ge", "Ge", "Ge", "Ge", "Ge", "Ge", "Ge", "Ge", "Ge", "Ge", "Ge", "Ge", "Ge", "Ge", "Ge", "Ge", "Ge", "Ge", "Ge", "Ge", "Ge", "Ge", "Ge", "Ge", "Ge", "Ge", "Ge", "Ge", "Ge", "Ge", "Ge", "Ge", "Ge", "Ge", "Ge", "Ge", "Ge", "Ge", "Ge", "Ge", "Ge", "Ge", "Ge", "Ge", "Ge", "Ge", "Se", "Se", "Sc", "Sc", "Sc", "Sc", "Se", "Se", "Sc", "Sc", "Sc", "Sc", "Se", "Se", "Se", "Se", "Sc", "Sc", "Sc", "Sc", "Se", "Se", "Se", "Se", "Sc", "Sc", "Sc", "Sc", "Se", "Se", "Se", "Se"], "cartesian_positions_angstrom": [[4.025, 4.021, -18.153], [8.031, 4.021, -18.153], [4.025, 8.034, -18.142], [8.029, 8.034, -18.142], [2.014, 6.045, -18.192], [2.014, 1.996, -18.192], [6.028, 1.999, -18.156], [6.028, 6.043, -18.156], [2.014, 6.024, -15.533], [2.014, 2.017, -15.533], [4.006, 4.021, -15.387], [4.005, 8.035, -15.388], [0.024, 8.035, -15.389], [0.022, 4.021, -15.388], [6.027, 6.026, -15.391], [6.027, 2.016, -15.391], [3.308, 4.018, -12.757], [3.308, 8.031, -12.757], [0.718, 4.018, -12.758], [0.717, 8.031, -12.758], [3.879, 6.025, -11.408], [3.879, 2.011, -11.408], [0.143, 2.011, -11.41], [0.143, 6.025, -11.41], [6.024, 2.011, -10.127], [6.024, 6.024, -10.127], [2.01, 6.023, -9.82], [2.01, 2.011, -9.82], [6.024, 4.017, -8.648], [6.024, 8.03, -8.648], [2.009, 4.017, -8.444], [2.009, 8.03, -8.446], [4.061, 4.016, -7.118], [7.984, 0.002, -7.118], [4.061, 0.002, -7.119], [7.983, 4.016, -7.118], [4.033, 6.022, -5.69], [4.033, 2.009, -5.69], [-0.018, 6.022, -5.689], [-0.018, 2.009, -5.689], [6.02, 2.007, -4.257], [6.02, 6.02, -4.257], [2.007, 2.007, -4.257], [2.007, 6.02, -4.257], [6.02, 4.013, -2.838], [6.02, 8.027, -2.838], [2.007, 4.013, -2.838], [2.007, 8.027, -2.838], [0.0, 0.0, -1.419], [0.0, 4.013, -1.419], [4.013, 0.0, -1.419], [4.013, 4.013, -1.419], [0.0, 2.007, 0.0], [0.0, 6.02, 0.0], [4.013, 2.007, 0.0], [4.013, 6.02, 0.0], [2.007, 6.02, 1.419], [2.007, 2.007, 1.419], [6.02, 6.02, 1.419], [6.02, 2.007, 1.419], [2.007, 8.027, 2.838], [2.007, 4.013, 2.838], [6.02, 8.027, 2.838], [6.02, 4.013, 2.838], [4.013, 4.013, 4.257], [4.013, 0.0, 4.257], [8.027, 4.013, 4.257], [8.027, 0.0, 4.257], [4.012, 6.0, 5.691], [4.012, 2.026, 5.691], [8.024, 6.0, 5.69], [8.025, 2.026, 5.69], [2.004, 5.972, 7.12], [6.018, 2.05, 7.121], [2.004, 2.051, 7.12], [6.018, 5.972, 7.121], [6.016, 8.025, 8.449], [2.003, 8.025, 8.448], [6.017, 4.011, 8.652], [2.004, 4.011, 8.652], [8.024, 8.023, 9.825], [4.009, 8.023, 9.825], [4.01, 4.01, 10.133], [8.024, 4.01, 10.132], [4.01, 1.864, 11.416], [8.023, 1.864, 11.415], [8.023, 6.156, 11.416], [4.01, 6.155, 11.416], [6.016, 1.292, 12.765], [2.003, 1.292, 12.765], [2.003, 6.728, 12.766], [6.016, 6.728, 12.766], [0.002, 4.009, 15.402], [4.012, 4.009, 15.402], [6.02, 1.986, 15.398], [2.007, 1.987, 15.397], [6.02, 6.032, 15.398], [2.006, 6.03, 15.397], [4.011, 8.023, 15.542], [0.004, 8.022, 15.542], [-0.012, 4.011, 18.169], [4.032, 4.011, 18.168], [-0.015, 8.023, 18.203], [4.035, 8.023, 18.202], [6.023, 2.009, 18.153], [2.01, 2.008, 18.164], [6.023, 6.012, 18.153], [2.01, 6.013, 18.164], [6.028, 6.013, 20.877], [6.028, 2.015, 20.877], [2.012, 6.01, 20.902], [2.012, 2.017, 20.902], [4.018, 8.027, 20.89], [4.019, 4.014, 20.862], [0.009, 8.027, 20.891], [0.007, 4.014, 20.862], [4.013, 4.018, 23.546], [4.015, 8.031, 23.57], [0.02, 4.018, 23.545], [0.016, 8.031, 23.57], [2.016, 6.023, 23.586], [2.016, 2.012, 23.586], [6.029, 6.022, 23.557], [6.029, 2.013, 23.556]]}}, {"contact_face": "(110)", "contact_strains_percent": [4.0, -2.0], "area_angstrom2": 64.4, "formula": "Ge76Sc19Se21", "electron_barrier_eV": 0.67, "hole_barrier_eV": -0.02, "interface_energy_J_per_m2": 0.58, "k_mesh": [6, 2, 1], "largest_force_eV_per_angstrom": 0.075, "relaxation_settled": true, "thickest_mixed_layer_angstrom": 0.0, "contact_atoms": 40, "contact_atoms_over_3.6_angstrom_from_the_semiconductors": 30, "structure_from_the_learned_potential": {"lattice_angstrom": [[4.013, 4.013, 0.0], [-8.027, 8.027, 0.0], [0.283, -0.286, 41.403]], "species": ["Se", "Se", "Sc", "Se", "Sc", "Sc", "Se", "Sc", "Se", "Se", "Sc", "Ge", "Ge", "Ge", "Ge", "Ge", "Ge", "Ge", "Ge", "Ge", "Ge", "Ge", "Ge", "Ge", "Ge", "Ge", "Ge", "Ge", "Ge", "Ge", "Ge", "Ge", "Ge", "Ge", "Ge", "Ge", "Ge", "Ge", "Ge", "Ge", "Ge", "Ge", "Ge", "Ge", "Ge", "Ge", "Ge", "Ge", "Ge", "Ge", "Ge", "Ge", "Ge", "Ge", "Ge", "Ge", "Ge", "Ge", "Ge", "Ge", "Ge", "Ge", "Ge", "Ge", "Ge", "Ge", "Ge", "Ge", "Ge", "Ge", "Ge", "Ge", "Ge", "Ge", "Ge", "Ge", "Ge", "Ge", "Ge", "Ge", "Ge", "Ge", "Ge", "Ge", "Ge", "Ge", "Ge", "Sc", "Se", "Se", "Sc", "Se", "Sc", "Sc", "Se", "Sc", "Se", "Se", "Sc", "Sc", "Sc", "Se", "Se", "Se", "Sc", "Sc", "Sc", "Se", "Se", "Se", "Sc", "Sc", "Sc", "Se", "Se", "Se"], "cartesian_positions_angstrom": [[1.434, 5.166, -16.864], [-3.81, 10.495, -16.837], [-0.536, 3.128, -16.853], [-1.165, 7.776, -16.769], [-5.768, 8.504, -16.774], [-3.196, 5.847, -16.636], [0.805, 1.754, -15.064], [2.67, 3.738, -15.028], [-1.896, 4.363, -14.89], [-4.488, 7.25, -14.838], [0.078, 6.26, -14.687], [-0.76, 8.084, -12.912], [0.9, 4.184, -12.785], [-3.341, 7.964, -12.668], [3.546, 4.063, -12.594], [0.022, 6.129, -11.452], [0.059, 2.158, -11.441], [-4.046, 5.938, -11.418], [-4.035, 10.014, -11.367], [-1.997, 5.897, -10.006], [-1.97, 2.161, -10.001], [-6.029, 6.063, -9.952], [-6.032, 9.975, -9.937], [2.026, 4.06, -8.622], [-2.005, 7.985, -8.612], [-6.037, 8.017, -8.477], [-1.992, 4.028, -8.45], [-3.989, 8.017, -7.122], [0.05, 4.032, -7.113], [-0.029, 8.025, -7.113], [3.98, 4.022, -7.105], [0.006, 2.021, -5.687], [0.003, 6.028, -5.68], [-4.017, 6.018, -5.686], [-4.015, 10.029, -5.691], [-2.007, 10.033, -4.257], [2.007, 2.007, -4.257], [2.007, 6.02, -4.257], [-2.007, 6.02, -4.257], [-6.02, 8.027, -2.838], [2.007, 4.013, -2.838], [-2.007, 4.013, -2.838], [-2.007, 8.027, -2.838], [0.0, 8.027, -1.419], [-4.013, 8.027, -1.419], [4.013, 4.013, -1.419], [0.0, 4.013, -1.419], [-4.013, 6.02, 0.0], [-4.013, 10.033, 0.0], [0.0, 2.007, 0.0], [0.0, 6.02, 0.0], [2.007, 6.02, 1.419], [-2.007, 6.02, 1.419], [-2.007, 10.033, 1.419], [2.007, 2.007, 1.419], [-2.007, 4.013, 2.838], [-2.007, 8.027, 2.838], [-6.02, 8.027, 2.838], [2.007, 4.013, 2.838], [4.013, 4.013, 4.257], [0.0, 4.013, 4.257], [0.0, 8.027, 4.257], [-4.013, 8.027, 4.257], [-0.008, 2.002, 5.686], [0.0, 6.022, 5.68], [-4.007, 6.025, 5.687], [-4.025, 10.03, 5.69], [-2.007, 9.993, 7.103], [1.997, 5.984, 7.112], [-1.996, 6.065, 7.111], [1.989, 2.025, 7.121], [-2.006, 4.021, 8.447], [-6.044, 8.001, 8.474], [1.953, 4.007, 8.612], [-1.97, 8.039, 8.621], [-4.086, 7.998, 9.931], [-7.998, 8.006, 9.952], [-3.871, 4.038, 10.001], [-0.138, 4.01, 10.002], [-4.051, 9.994, 11.358], [-0.101, 1.961, 11.416], [-3.882, 6.066, 11.44], [0.088, 6.028, 11.448], [-1.976, 9.549, 12.588], [1.925, 2.666, 12.664], [-1.856, 6.912, 12.779], [2.043, 5.252, 12.912], [0.216, 6.099, 14.688], [1.207, 1.53, 14.837], [-1.68, 4.119, 14.882], [-2.298, 8.695, 15.027], [-4.285, 6.828, 15.055], [-0.196, 2.82, 16.632], [-5.558, 8.283, 16.768], [1.733, 4.851, 16.769], [-2.913, 5.483, 16.844], [-3.57, 10.24, 16.834], [-0.877, 7.454, 16.863], [0.456, 6.138, 18.793], [-2.252, 8.861, 18.777], [3.076, 3.511, 18.751], [1.068, 1.513, 18.742], [-1.548, 4.128, 18.746], [-4.264, 6.861, 18.772], [-2.9, 5.509, 20.672], [-5.581, 8.191, 20.698], [-0.237, 2.848, 20.723], [1.778, 4.839, 20.716], [-0.908, 7.525, 20.685], [-3.579, 10.195, 20.699], [-2.23, 8.828, 22.644], [3.124, 3.5, 22.62], [0.399, 6.208, 22.606], [-1.614, 4.206, 22.652], [-4.229, 6.819, 22.658], [1.12, 1.489, 22.625]]}, "structure_relaxed_in_r2scan": {"lattice_angstrom": [[4.013, 4.013, 0.0], [-8.027, 8.027, 0.0], [0.268, -0.284, 41.329]], "species": ["Se", "Se", "Sc", "Se", "Sc", "Sc", "Se", "Sc", "Se", "Se", "Sc", "Ge", "Ge", "Ge", "Ge", "Ge", "Ge", "Ge", "Ge", "Ge", "Ge", "Ge", "Ge", "Ge", "Ge", "Ge", "Ge", "Ge", "Ge", "Ge", "Ge", "Ge", "Ge", "Ge", "Ge", "Ge", "Ge", "Ge", "Ge", "Ge", "Ge", "Ge", "Ge", "Ge", "Ge", "Ge", "Ge", "Ge", "Ge", "Ge", "Ge", "Ge", "Ge", "Ge", "Ge", "Ge", "Ge", "Ge", "Ge", "Ge", "Ge", "Ge", "Ge", "Ge", "Ge", "Ge", "Ge", "Ge", "Ge", "Ge", "Ge", "Ge", "Ge", "Ge", "Ge", "Ge", "Ge", "Ge", "Ge", "Ge", "Ge", "Ge", "Ge", "Ge", "Ge", "Ge", "Ge", "Sc", "Se", "Se", "Sc", "Se", "Sc", "Sc", "Se", "Sc", "Se", "Se", "Sc", "Sc", "Sc", "Se", "Se", "Se", "Sc", "Sc", "Sc", "Se", "Se", "Se", "Sc", "Sc", "Sc", "Se", "Se", "Se"], "cartesian_positions_angstrom": [[1.445, 5.153, -16.833], [-3.829, 10.499, -16.824], [-0.549, 3.104, -16.825], [-1.149, 7.772, -16.76], [-5.744, 8.486, -16.718], [-3.179, 5.857, -16.647], [0.798, 1.745, -15.035], [2.676, 3.732, -14.983], [-1.887, 4.358, -14.878], [-4.445, 7.251, -14.816], [0.086, 6.278, -14.685], [-0.778, 8.06, -12.865], [0.913, 4.199, -12.748], [-3.334, 7.952, -12.615], [3.496, 4.062, -12.536], [0.008, 6.123, -11.395], [0.046, 2.17, -11.434], [-4.05, 5.915, -11.4], [-4.025, 10.021, -11.335], [-2.009, 5.887, -9.973], [-1.973, 2.161, -9.978], [-6.018, 6.054, -9.928], [-6.04, 9.982, -9.937], [2.03, 4.06, -8.621], [-2.012, 7.981, -8.6], [-6.046, 8.022, -8.473], [-1.999, 4.018, -8.423], [-3.999, 8.019, -7.12], [0.054, 4.031, -7.108], [-0.037, 8.021, -7.1], [3.977, 4.023, -7.1], [0.008, 2.019, -5.684], [0.003, 6.022, -5.674], [-4.02, 6.02, -5.683], [-4.017, 10.03, -5.688], [-2.007, 10.033, -4.257], [2.007, 2.007, -4.257], [2.007, 6.02, -4.257], [-2.007, 6.02, -4.257], [-6.02, 8.027, -2.838], [2.007, 4.013, -2.838], [-2.007, 4.013, -2.838], [-2.007, 8.027, -2.838], [0.0, 8.027, -1.419], [-4.013, 8.027, -1.419], [4.013, 4.013, -1.419], [0.0, 4.013, -1.419], [-4.013, 6.02, 0.0], [-4.013, 10.033, 0.0], [0.0, 2.007, 0.0], [0.0, 6.02, 0.0], [2.007, 6.02, 1.419], [-2.007, 6.02, 1.419], [-2.007, 10.033, 1.419], [2.007, 2.007, 1.419], [-2.007, 4.013, 2.838], [-2.007, 8.027, 2.838], [-6.02, 8.027, 2.838], [2.007, 4.013, 2.838], [4.013, 4.013, 4.257], [0.0, 4.013, 4.257], [0.0, 8.027, 4.257], [-4.013, 8.027, 4.257], [-0.005, 1.999, 5.684], [-0.002, 6.022, 5.675], [-4.006, 6.027, 5.684], [-4.021, 10.029, 5.689], [-2.002, 9.993, 7.102], [1.996, 5.979, 7.102], [-1.995, 6.07, 7.11], [1.993, 2.018, 7.121], [-2.011, 4.016, 8.426], [-6.033, 7.996, 8.476], [1.953, 4.003, 8.603], [-1.968, 8.045, 8.623], [-4.074, 8.0, 9.94], [-8.001, 8.022, 9.932], [-3.869, 4.041, 9.982], [-0.143, 4.004, 9.976], [-4.037, 10.015, 11.34], [-0.118, 1.963, 11.406], [-3.862, 6.06, 11.44], [0.088, 6.022, 11.399], [-1.969, 9.51, 12.543], [1.919, 2.682, 12.62], [-1.834, 6.929, 12.755], [2.024, 5.238, 12.87], [0.243, 6.102, 14.694], [1.217, 1.575, 14.829], [-1.677, 4.131, 14.895], [-2.302, 8.695, 14.993], [-4.289, 6.816, 15.049], [-0.176, 2.838, 16.662], [-5.576, 8.302, 16.732], [1.738, 4.87, 16.779], [-2.931, 5.469, 16.842], [-3.56, 10.214, 16.843], [-0.882, 7.463, 16.849], [0.427, 6.119, 18.803], [-2.242, 8.857, 18.814], [3.033, 3.475, 18.762], [1.062, 1.488, 18.72], [-1.566, 4.136, 18.726], [-4.261, 6.869, 18.752], [-2.86, 5.553, 20.68], [-5.555, 8.22, 20.676], [-0.198, 2.889, 20.673], [1.795, 4.862, 20.677], [-0.887, 7.546, 20.675], [-3.568, 10.209, 20.676], [-2.274, 8.784, 22.59], [3.108, 3.507, 22.54], [0.37, 6.177, 22.549], [-1.613, 4.184, 22.624], [-4.261, 6.812, 22.63], [1.119, 1.49, 22.598]]}}, {"contact_face": "(100)", "contact_strains_percent": [4.0, 4.0], "area_angstrom2": 80.5, "formula": "Ge85Sc28Se30", "electron_barrier_eV": 0.67, "hole_barrier_eV": -0.02, "interface_energy_J_per_m2": 0.5, "k_mesh": [4, 4, 1], "largest_force_eV_per_angstrom": 0.096, "relaxation_settled": true, "thickest_mixed_layer_angstrom": 0.0, "contact_atoms": 58, "contact_atoms_over_3.6_angstrom_from_the_semiconductors": 42, "structure_from_the_learned_potential": {"lattice_angstrom": [[4.013, 8.027, 0.0], [-8.027, 4.013, 0.0], [4.421, 2.84, 41.644]], "species": ["Se", "Se", "Se", "Se", "Sc", "Sc", "Se", "Sc", "Sc", "Sc", "Se", "Se", "Sc", "Se", "Sc", "Se", "Sc", "Sc", "Se", "Ge", "Ge", "Ge", "Ge", "Ge", "Ge", "Ge", "Ge", "Ge", "Ge", "Ge", "Ge", "Ge", "Ge", "Ge", "Ge", "Ge", "Ge", "Ge", "Ge", "Ge", "Ge", "Ge", "Ge", "Ge", "Ge", "Ge", "Ge", "Ge", "Ge", "Ge", "Ge", "Ge", "Ge", "Ge", "Ge", "Ge", "Ge", "Ge", "Ge", "Ge", "Ge", "Ge", "Ge", "Ge", "Ge", "Ge", "Ge", "Ge", "Ge", "Ge", "Ge", "Ge", "Ge", "Ge", "Ge", "Ge", "Ge", "Ge", "Ge", "Ge", "Ge", "Ge", "Ge", "Ge", "Ge", "Ge", "Ge", "Ge", "Ge", "Ge", "Ge", "Ge", "Ge", "Ge", "Ge", "Ge", "Ge", "Ge", "Ge", "Ge", "Ge", "Ge", "Ge", "Ge", "Se", "Sc", "Sc", "Se", "Se", "Sc", "Sc", "Se", "Se", "Sc", "Sc", "Sc", "Se", "Sc", "Sc", "Se", "Se", "Se", "Se", "Sc", "Sc", "Sc", "Sc", "Sc", "Se", "Se", "Se", "Se", "Se", "Sc", "Sc", "Sc", "Sc", "Sc", "Se", "Se", "Se", "Se", "Se"], "cartesian_positions_angstrom": [[-0.392, 3.192, -16.785], [0.402, 8.805, -16.767], [2.821, 5.628, -16.75], [-2.813, 6.372, -16.76], [-5.616, 6.799, -16.806], [-2.398, 9.217, -16.81], [-6.015, 3.991, -16.744], [0.007, 5.998, -16.755], [-3.216, 3.586, -16.756], [-0.776, 0.396, -16.736], [-5.638, 7.004, -14.172], [-2.384, 8.992, -14.177], [-0.336, 3.132, -14.041], [-3.052, 3.572, -14.065], [0.344, 8.864, -14.012], [3.049, 8.418, -14.024], [-5.041, 9.687, -13.97], [-2.984, 6.317, -13.974], [-0.002, 5.976, -13.985], [-0.015, 2.457, -11.436], [-3.95, 6.737, -11.412], [-4.074, 9.359, -11.408], [0.038, 9.356, -11.358], [0.03, 6.86, -10.894], [-6.011, 6.118, -10.114], [-2.033, 9.9, -10.058], [-1.946, 1.937, -10.027], [-2.083, 6.131, -9.887], [2.094, 5.984, -9.877], [-5.998, 4.012, -8.729], [-2.033, 4.0, -8.618], [1.928, 3.972, -8.483], [2.114, 8.034, -8.485], [-2.004, 8.078, -8.397], [-4.043, 4.014, -7.194], [-7.914, 4.015, -7.125], [-0.073, 4.008, -7.102], [0.06, 8.046, -7.075], [-4.063, 8.029, -7.064], [0.005, 10.065, -5.69], [-4.023, 5.996, -5.694], [-4.006, 10.048, -5.675], [0.004, 2.001, -5.683], [-0.001, 6.021, -5.678], [2.007, 6.02, -4.257], [-2.007, 2.007, -4.257], [-2.007, 6.02, -4.257], [-2.007, 10.033, -4.257], [-6.02, 6.02, -4.257], [2.007, 8.027, -2.838], [-2.007, 4.013, -2.838], [-2.007, 8.027, -2.838], [-6.02, 4.013, -2.838], [-6.02, 8.027, -2.838], [-4.013, 8.027, -1.419], [0.0, 0.0, -1.419], [0.0, 4.013, -1.419], [0.0, 8.027, -1.419], [-4.013, 4.013, -1.419], [-4.013, 10.033, 0.0], [0.0, 2.007, 0.0], [0.0, 6.02, 0.0], [0.0, 10.033, 0.0], [-4.013, 6.02, 0.0], [-2.007, 6.02, 1.419], [-2.007, 10.033, 1.419], [-6.02, 6.02, 1.419], [2.007, 6.02, 1.419], [-2.007, 2.007, 1.419], [-2.007, 8.027, 2.838], [-6.02, 4.013, 2.838], [-6.02, 8.027, 2.838], [2.007, 8.027, 2.838], [-2.007, 4.013, 2.838], [0.0, 4.013, 4.257], [0.0, 8.027, 4.257], [-4.013, 4.013, 4.257], [-4.013, 8.027, 4.257], [0.0, 0.0, 4.257], [-0.013, 6.017, 5.683], [0.026, 10.029, 5.69], [-4.004, 6.013, 5.675], [-4.018, 10.035, 5.679], [-0.031, 2.017, 5.694], [-6.026, 6.07, 7.063], [-1.994, 9.975, 7.074], [1.992, 6.094, 7.099], [-2.013, 5.906, 7.126], [-2.014, 2.037, 7.194], [-5.982, 4.013, 8.398], [-2.014, 7.921, 8.483], [1.947, 4.094, 8.481], [1.978, 8.053, 8.616], [-2.022, 3.992, 8.732], [-4.069, 7.935, 9.872], [-7.934, 4.092, 9.886], [-0.086, 7.968, 10.024], [-4.162, 4.041, 10.062], [0.081, 4.002, 10.116], [-3.194, 10.0, 10.877], [-0.705, 9.993, 11.355], [-4.707, 6.083, 11.408], [0.702, 1.941, 11.41], [0.449, 6.036, 11.431], [-4.041, 10.021, 13.985], [0.312, 0.976, 13.976], [-4.34, 7.04, 13.976], [-1.597, 6.976, 14.023], [1.583, 9.065, 14.061], [-1.155, 9.681, 14.02], [1.138, 6.355, 14.04], [1.005, 3.626, 14.172], [-5.039, 4.38, 14.176], [-1.593, 6.79, 16.737], [1.6, 9.233, 16.754], [-4.016, 10.017, 16.754], [-2.008, 4.0, 16.726], [0.798, 3.606, 16.806], [-4.808, 4.399, 16.808], [-7.656, 4.809, 16.765], [-4.387, 7.202, 16.761], [1.204, 6.406, 16.783], [-1.208, 9.62, 16.771], [-1.199, 9.63, 19.479], [-7.638, 4.814, 19.496], [-2.001, 4.01, 19.451], [-4.387, 7.213, 19.49], [1.205, 6.406, 19.494], [-4.822, 4.411, 19.49], [0.814, 3.602, 19.486], [-1.598, 6.818, 19.456], [-4.013, 10.026, 19.45], [1.602, 9.221, 19.461], [-4.798, 4.434, 22.17], [0.798, 3.613, 22.164], [-1.597, 6.82, 22.168], [-3.992, 10.033, 22.139], [1.614, 9.216, 22.152], [-4.412, 7.231, 22.193], [1.214, 6.417, 22.187], [-1.194, 9.636, 22.16], [-7.618, 4.816, 22.195], [-2.003, 4.006, 22.152]]}, "structure_relaxed_in_r2scan": {"lattice_angstrom": [[4.013, 8.027, 0.0], [-8.027, 4.013, 0.0], [4.41, 2.814, 41.627]], "species": ["Se", "Se", "Se", "Se", "Sc", "Sc", "Se", "Sc", "Sc", "Sc", "Se", "Se", "Sc", "Se", "Sc", "Se", "Sc", "Sc", "Se", "Ge", "Ge", "Ge", "Ge", "Ge", "Ge", "Ge", "Ge", "Ge", "Ge", "Ge", "Ge", "Ge", "Ge", "Ge", "Ge", "Ge", "Ge", "Ge", "Ge", "Ge", "Ge", "Ge", "Ge", "Ge", "Ge", "Ge", "Ge", "Ge", "Ge", "Ge", "Ge", "Ge", "Ge", "Ge", "Ge", "Ge", "Ge", "Ge", "Ge", "Ge", "Ge", "Ge", "Ge", "Ge", "Ge", "Ge", "Ge", "Ge", "Ge", "Ge", "Ge", "Ge", "Ge", "Ge", "Ge", "Ge", "Ge", "Ge", "Ge", "Ge", "Ge", "Ge", "Ge", "Ge", "Ge", "Ge", "Ge", "Ge", "Ge", "Ge", "Ge", "Ge", "Ge", "Ge", "Ge", "Ge", "Ge", "Ge", "Ge", "Ge", "Ge", "Ge", "Ge", "Ge", "Se", "Sc", "Sc", "Se", "Se", "Sc", "Sc", "Se", "Se", "Sc", "Sc", "Sc", "Se", "Sc", "Sc", "Se", "Se", "Se", "Se", "Sc", "Sc", "Sc", "Sc", "Sc", "Se", "Se", "Se", "Se", "Se", "Sc", "Sc", "Sc", "Sc", "Sc", "Se", "Se", "Se", "Se", "Se"], "cartesian_positions_angstrom": [[-0.391, 3.216, -16.767], [0.42, 8.814, -16.756], [2.816, 5.636, -16.739], [-2.795, 6.392, -16.736], [-5.606, 6.776, -16.751], [-2.393, 9.26, -16.757], [-6.01, 4.005, -16.73], [0.003, 6.005, -16.68], [-3.232, 3.597, -16.696], [-0.746, 0.432, -16.632], [-5.647, 6.997, -14.135], [-2.382, 9.018, -14.137], [-0.334, 3.152, -14.023], [-3.057, 3.594, -14.028], [0.34, 8.897, -14.023], [3.054, 8.425, -13.966], [-5.031, 9.697, -13.969], [-3.023, 6.34, -13.951], [0.015, 6.015, -13.906], [-0.044, 2.478, -11.417], [-3.951, 6.753, -11.382], [-4.088, 9.354, -11.398], [0.032, 9.343, -11.348], [0.021, 6.884, -10.799], [-6.01, 6.101, -10.104], [-2.045, 9.908, -10.068], [-1.978, 1.931, -10.001], [-2.097, 6.088, -9.889], [2.104, 5.983, -9.868], [-6.002, 4.003, -8.718], [-2.035, 3.982, -8.588], [1.926, 3.968, -8.487], [2.102, 8.036, -8.466], [-1.995, 8.079, -8.419], [-4.049, 4.007, -7.176], [-7.92, 4.001, -7.119], [-0.064, 3.994, -7.094], [0.05, 8.045, -7.07], [-4.054, 8.012, -7.08], [0.004, 10.059, -5.682], [-4.022, 5.993, -5.692], [-4.005, 10.029, -5.678], [0.002, 1.991, -5.679], [-0.002, 6.016, -5.681], [2.007, 6.02, -4.257], [-2.007, 2.007, -4.257], [-2.007, 6.02, -4.257], [-2.007, 10.033, -4.257], [-6.02, 6.02, -4.257], [2.007, 8.027, -2.838], [-2.007, 4.013, -2.838], [-2.007, 8.027, -2.838], [-6.02, 4.013, -2.838], [-6.02, 8.027, -2.838], [-4.013, 8.027, -1.419], [0.0, 0.0, -1.419], [0.0, 4.013, -1.419], [0.0, 8.027, -1.419], [-4.013, 4.013, -1.419], [-4.013, 10.033, 0.0], [0.0, 2.007, 0.0], [0.0, 6.02, 0.0], [0.0, 10.033, 0.0], [-4.013, 6.02, 0.0], [-2.007, 6.02, 1.419], [-2.007, 10.033, 1.419], [-6.02, 6.02, 1.419], [2.007, 6.02, 1.419], [-2.007, 2.007, 1.419], [-2.007, 8.027, 2.838], [-6.02, 4.013, 2.838], [-6.02, 8.027, 2.838], [2.007, 8.027, 2.838], [-2.007, 4.013, 2.838], [0.0, 4.013, 4.257], [0.0, 8.027, 4.257], [-4.013, 4.013, 4.257], [-4.013, 8.027, 4.257], [0.0, 0.0, 4.257], [-0.018, 6.018, 5.679], [0.022, 10.03, 5.682], [-4.019, 6.012, 5.678], [-4.02, 10.036, 5.681], [-0.03, 2.015, 5.692], [-6.037, 6.062, 7.079], [-1.991, 9.985, 7.07], [1.983, 6.084, 7.095], [-2.022, 5.914, 7.12], [-2.017, 2.044, 7.176], [-5.97, 4.004, 8.418], [-2.002, 7.932, 8.466], [1.957, 4.093, 8.488], [1.971, 8.056, 8.588], [-2.024, 3.996, 8.72], [-4.054, 7.928, 9.867], [-7.961, 4.107, 9.887], [-0.08, 8.001, 10.001], [-4.144, 4.054, 10.072], [0.076, 4.001, 10.105], [-3.158, 10.014, 10.795], [-0.698, 10.002, 11.35], [-4.694, 6.1, 11.406], [0.73, 1.944, 11.388], [0.473, 6.064, 11.409], [-4.005, 10.014, 13.908], [0.334, 1.005, 13.958], [-4.339, 7.031, 13.986], [-1.594, 6.974, 13.977], [1.598, 9.071, 14.035], [-1.133, 9.692, 14.027], [1.159, 6.348, 14.014], [0.994, 3.635, 14.142], [-5.018, 4.383, 14.137], [-1.56, 6.776, 16.65], [1.603, 9.248, 16.698], [-4.011, 10.011, 16.692], [-2.0, 4.002, 16.735], [0.772, 3.587, 16.756], [-4.764, 4.415, 16.752], [-7.64, 4.794, 16.745], [-4.383, 7.216, 16.748], [1.228, 6.406, 16.766], [-1.2, 9.616, 16.762], [-1.167, 9.62, 19.479], [-7.647, 4.834, 19.48], [-2.001, 4.031, 19.482], [-4.377, 7.186, 19.468], [1.18, 6.39, 19.48], [-4.83, 4.404, 19.467], [0.825, 3.599, 19.465], [-1.597, 6.819, 19.426], [-4.008, 10.026, 19.437], [1.614, 9.221, 19.441], [-4.752, 4.435, 22.161], [0.767, 3.646, 22.158], [-1.603, 6.802, 22.155], [-3.989, 10.022, 22.151], [1.566, 9.22, 22.152], [-4.419, 7.23, 22.202], [1.215, 6.424, 22.188], [-1.206, 9.634, 22.169], [-7.615, 4.816, 22.201], [-2.004, 3.999, 22.171]]}}], "notes_on_the_results": {"notes": ["at hole barriers under 0.02 eV the Fermi level is inside r²SCAN's own valence band, whose holes may hold the barrier up", "the search could add or remove atoms at the chemical potentials given, as if from a reservoir, and the interface energy includes what that gained; had the two crystals been their only source, with pure elements left over, the same cells would give 0.73 J/m², or less if those elements reacted in turn"]}, "run_times": ["structure search with the learned potential PET-MAD, 3 runs (116 to 143 atoms): 348 to 809 s each on 16 vCPUs (AMD EPYC, Intel Xeon).", "r²SCAN relaxation in our DFT code, 3 runs (116 to 143 atoms): 233 to 329 s each on 16 vCPUs (Intel Xeon).", "r²SCAN single point in our DFT code (124 atoms): 736 s on 16 vCPUs (AMD EPYC).", "r²SCAN single point in our DFT code (116 atoms): 113 s on 16 vCPUs (AMD EPYC).", "r²SCAN single point in our DFT code (143 atoms): 186 s on 60 vCPUs (AMD EPYC)."]}